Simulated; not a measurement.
{"formula": "Au3SnP7", "space_group": "P2_1/m", "property": "infrared spectrum", "method": {"name": "r²SCAN, from the harmonic vibrations at Γ and the Born charges", "program": "dft", "known_error": "In our tests of r²SCAN on 200 measured infrared and Raman lines of 41 crystals, half of the frequencies were within 1.6% and nine in ten within 7%, soft ones worst, but no intensity was compared with a measurement."}, "notes": ["By symmetry, the optical modes are 18Ag + 15Bg, seen in Raman spectra alone; and 14Au + 16Bu, seen in infrared spectra alone.", "Only a few kinds of bond are examined in naming a mode's motion, so it may also stretch others.", "The lines are at their harmonic, transverse frequencies. Stability away from Γ wasn't calculated. Intensities are areas, averaged over directions and for a mole of the formula as it's written. A relative one has the largest as 100, and is null where symmetry forbids the line. Brackets give the direction of the field that is absorbed. Only the main shares of the kinetic energy are given.", "The values leave out spin–orbit coupling."], "caution": "Some of these results are doubtful; see the notes after them.", "structure": {"cell": {"a": 6.331, "b": 11.06, "c": 6.449, "beta": 108.72}, "sites": [["Au", "2e", 0.0715, 0.25, 0.3157], ["Au", "4f", 0.3146, 0.6, 0.6881], ["Sn", "2e", 0.69, 0.25, 0.9585], ["P", "2e", 0.2635, 0.25, 0.7146], ["P", "4f", 0.1653, 0.0788, 0.8337], ["P", "4f", 0.2004, 0.5882, 0.2908], ["P", "4f", 0.2812, 0.0917, 0.195]], "relaxed_in": "r²SCAN", "starting_structure": "a calculated one from the Materials Project"}, "values": {"infrared_active_lines": 30, "strongest_line_cm-1": null}, "ground_state": {"method": "r²SCAN", "program": "dft", "energy_above_hull_meV_per_atom": 0, "magnetic_order": "none"}, "notes_on_the_results": {"notes": ["In r²SCAN the gap is only 0.12 eV, under the 0.3 eV that we ask of an infrared spectrum. So the spectrum's numbers are only as calculated, and none but the number of lines counts as a value.", "The Born charges, as means over directions and each element's atoms, are 0.20 for Au, 2.95 for Sn and −0.51 for P. A line's dipole needn't follow from the mean Born charges, since their principal values run from −0.17 to 0.77 for Au and from −1.44 to 0.80 for P.", "The remaining notes are on the crystal's structure and ground state.", "In r²SCAN, a gap as narrow as this crystal's is often half the real one, or less."]}, "run_times": {"this_property": ["r²SCAN DFPT Γ-point phonons, permittivity and Born charges with their ground state (22 atoms, 108 k-points, further k-points of its own for the field's response): 6.2 min on 16 vCPUs (AMD EPYC)."]}}